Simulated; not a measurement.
{"formula": "Ba2AgTe4", "space_group": "P-4m2", "property": "optical response and colour of a metal", "method": {"name": "r²SCAN+rVV10", "program": "dft", "known_error": "In our tests on 21 metals, its reflectance near 633 nm missed the measured one by 4 percentage points in the median, but by 19 to 28 in copper, TiN and AuAl₂, and in an earlier test by 38 in VN."}, "notes": ["The spectrum is that of independent particles, without local fields or spin–orbit coupling. The free electrons' damping isn't calculated, but taken as 0.1 eV. The transitions between bands are smeared by 0.1 eV, and their lifetimes, which would smooth peaks and dips, are left out.", "A reflectance is a flat surface's at normal incidence, and the colour is that of its mirror reflection in daylight. They and ε are means over polarisations. The film is free-standing and has that mean ε, and the sunlight is AM1.5G. The sphere is far smaller than the wavelength, and a value for a range is a mean over photon energy. The dip is the lowest clear local minimum from 390 to 750 nm, and its place is only rough.", "The lowest plasmon is taken as the first energy at which ε₁ rises through zero with an ε₂ under 2, or under 5 if that zero is sharp. The strongest peak of energy loss can lie far higher."], "values": {"unscreened_plasma_energy_of_free_electrons_eV": 4.32, "least_unscreened_plasma_energy_over_polarisations_eV": 0.59, "polarisation_of_plasmon_and_onset": "across c", "lowest_plasmon_eV": 2.19, "interband_onset_eV": null, "width_of_clear_window_above_plasmon_eV": 0.17, "reflectance_percent": {"450 nm": 18, "550 nm": 12, "633 nm": 58, "650 nm": 61}, "permittivity_at_633_nm": {"ε1": 0.69, "ε2": 0.69}, "dip_in_reflectance": {"wavelength_nm": 540, "reflectance_percent": 11}, "interband_ε2": {"0.5 eV": 14, "0.75 eV": 4.8, "1 eV": 2.3, "1.25 eV": 2.4, "1.5 eV": 0.75, "2 eV": 0.45, "3 eV": 3.0, "5 eV": 8.3}, "colour_CIELAB": {"L*": 56, "a*": 42, "b*": 13, "C*": 44}, "sunlight_absorbed_by_an_opaque_piece_percent": 49, "daylight_through_a_10_nm_film_percent": 90, "width_of_hyperbolic_range_eV": 1.74, "absorption_of_a_small_sphere_in_water_um2_per_um3": {"400 to 700 nm": 24, "700 to 1350 nm": 5.7}, "mean_interband_ε2_from_800_to_2500_nm": 3.7}, "structure": {"cell": {"a": 4.604, "c": 11.229}, "sites": [["Ag", "1a", 0, 0, 0], ["Ba", "2g", 0, 0.5, 0.2443], ["Te", "1c", 0.5, 0.5, 0.5], ["Te", "1d", 0, 0, 0.5], ["Te", "2g", 0, 0.5, 0.8571]], "relaxed_in": "r²SCAN+rVV10", "starting_structure": "a calculated one from the Alexandria database"}, "ground_state": {"method": "r²SCAN+rVV10", "program": "dft", "energy_above_hull_meV_per_atom": 29, "magnetic_order": "none"}, "notes_on_the_results": {"notes": ["The free electrons' plasma energy is 4.32 eV (5.3 across c and 0.6 along c). The plasmon is given for light polarised across c, where the crystal conducts best. With the transitions between bands, the lowest plasmon lies at 2.19 eV, where that polarisation's ε₁ rises through zero and ε₂, with the free electrons' part, is 0.80. By axis, the lowest plasmons are: 2.19 eV across c and none under 8 eV (a zero at 0.18 eV is too damped) along c.", "Up to 8 eV, the mean ε₂ of the transitions between bands has a local peak of 10 at 4.0 eV. For light polarised across c, the ε₂ of the transitions between bands is already over 1 at 0.3 eV, the lowest energy that is looked at, so no onset is given. But it falls under 1 higher up. Counting only energies below 5 eV, it stays there longest from 1.41 eV, and that stretch ends at 2.36 eV. It stays under 1 from the plasmon up to 2.36 eV, which is a clear window of 0.17 eV.", "At 633 nm, by axis, ε is −2.5 + 0.76i across c and 7.1 + 0.54i along c. Depending on the polarisation, it reflects 77% across c and 21% along c, a contrast of 56 points.", "Between 0.5 and 5 eV, a small sphere of it in water absorbs with its most prominent peak at 1.88 eV, where its cross-section for each volume is 165 μm² per μm³ and ε is −3.5 + 0.82i for the polarisation that absorbs most. The sphere's plasmon needs ε₁ near −3.5 and a small ε₂.", "From 0.37 eV to 2.11 eV the crystal is hyperbolic: ε₁ is negative for one polarisation and positive for another, and in both larger in size than ε₂. The loss matters least at 1.45 eV, where ε is −11 + 1.8i across c and 5.3 + 0.80i along c. Its lower end is set by the positive ε₁, and just beyond it ε is 4.5 + 4.8i along c. Its upper end is set by the negative ε₁, and just beyond it ε is −0.70 + 0.75i across c.", "The remaining notes are on the crystal's structure and ground state.", "Spin–orbit coupling takes the ground state's density of states at the Fermi level from 0.40 to 0.31 per eV per atom."]}, "run_times": {"this_property": ["r²SCAN+rVV10 single point with independent-particle optics (7 atoms, 256 k-points, 74 empty bands): 20 min on 4 vCPUs (AMD EPYC)."]}}